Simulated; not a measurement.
{"material": "amorphous Ti₀.₉Sc₀.₁O₁.₉₅ on Ge", "family": "amorphous insulators on silicon, germanium and other cubic channels", "design": {"channel": "Ge", "host": "Ti", "guest": "Sc", "share": 0.1, "nitrogen": 0}, "what": "one periodic stack of amorphous Ti₀.₉Sc₀.₁O₁.₉₅ and Ge(001), with two interfaces", "formula": "Sc4Ti39Ge88O100", "method": "A stack is periodic, with two abrupt interfaces on Ge(001), and has no native oxide, interlayer, hydrogen or fixed charge. The insulator has just enough extra anions to take the electrons of the faces' cut bonds. The insulator was melted and quenched between the faces by the learned potential PET-MAD, with every mass set to 25 u, under restraints that keep the channel whole, its back bonds free of anions, the anions apart and the film unpolarised. Then r²SCAN relaxed it for up to about eight steps at one k-point, with the channel's inner planes held, and lined up the two sides by the potentials at their atoms. The insulator's edges are medians over 6 cells of the glass alone, which PET-MAD quenched and r²SCAN relaxed. They are from PBE0 with 1/ε∞ of exact exchange, in one snapshot of PET-MAD's zero-point and 300 K vibrations. The channel's edges are HSE06's at r²SCAN's lattice, with the valence edge raised as spin–orbit coupling raises r²SCAN's. The code is our DFT code, but for the channel's lattice and spin–orbit shift and the glass's ε∞, which are VASP's.", "check_against_measurements": {"summary": "This method failed its check, against internal photoemission from one group on 12 channels and photoemission from seven groups on silicon. Between channels, a change in the insulator's conduction edge over the channel's valence edge was 0.68 eV off (root mean square), where 0.5 was allowed and predicting no change gives 0.70. A change of insulator was 0.69 eV off for electrons, against 0.64, and 0.87 for holes, against 0.92. Without silica, both were about twice as far off as predicting no change. Against internal photoemission, the conduction edges of insulators other than silica lay 0.5 eV too low on silicon, on average, and 0.5 eV too high on germanium. Barriers for holes were 0.7 eV too high on average, and Al₂O₃'s and HfO₂'s on silicon 0.9 to 2.3 eV too high. Nine of the alloy channels weren't compared, SiGe among them. The channel's gap, which the barrier for electrons subtracts, is unchecked, as are the density, the permittivity and the bonds.", "properties": {}}, "caveats": ["The potential feels no long-range field, and it sets where the ions near the interface end up, and so the interface's dipole. Melting eight pairs again in r²SCAN moved their mean barriers by up to 0.7 eV, and the standard errors leave that out.", "A stack has a gap if r²SCAN gives it over 0.3 eV at its one k-point. The others are averaged in, and the mean is unsound if they are the majority.", "By our own rule, a cell is partly crystallised if its cations' strongest Bragg peak is over half a perfect crystal's. Glassy ones have 0.15 to 0.4 of it, and some lie between.", "The hybrid's gaps of these glasses can miss those of real films by about 2 eV either way. Silica's is 9.9 eV against a measured 8.9 (Afanas'ev and Stesmans, 2000)."], "this_stack": {"electron_barrier_ev": 1.101, "hole_barrier_ev": 3.048, "r2scan_gap_at_one_k_point_ev": 0.838}, "mean_of_all_stacks": {"electron_barrier_ev": 1.274, "hole_barrier_ev": 2.876, "percent_with_a_gap": 90.0}, "partly_crystallised": false, "strongest_bragg_peak_of_the_cations": 0.167, "mean_atom_of_the_channel_faces": {"bonds_to_insulator_anions": 2.0, "bonds_to_insulator_cations": 0.0, "bonds_along_the_face": 0.0, "share_with_under_four_bonds": 0.0}, "largest_force_left_ev_angstrom": 0.172, "quench_ps": 14.4, "structure_from_learned_potential": {"lattice_angstrom": [[11.361, 0.0, 0.0], [0.0, 11.361, 0.0], [0.0, 0.0, 31.989]], "sites_fractional": [["Ge", 0.0205, 0.0137, 0.447], ["Ge", 0.2252, 0.2338, 0.4424], ["Ge", 0.0063, 0.5317, 0.4532], ["Ge", 0.2374, 0.7193, 0.4443], ["Ge", 0.5196, 0.025, 0.4405], ["Ge", 0.7237, 0.2319, 0.4399], ["Ge", 0.5234, 0.503, 0.4414], ["Ge", 0.7303, 0.7243, 0.4478], ["Ge", 0.109, 0.3807, 0.4045], ["Ge", 0.3728, 0.1299, 0.3989], ["Ge", 0.127, 0.8691, 0.4028], ["Ge", 0.3744, 0.6121, 0.4001], ["Ge", 0.6268, 0.3717, 0.3938], ["Ge", 0.8769, 0.1208, 0.4022], ["Ge", 0.6288, 0.8726, 0.4023], ["Ge", 0.874, 0.6264, 0.4015], ["Ge", 0.9962, 0.251, 0.3572], ["Ge", 0.2488, 0.9974, 0.3569], ["Ge", 0.9989, 0.7505, 0.3569], ["Ge", 0.2438, 0.4932, 0.3569], ["Ge", 0.4963, 0.2497, 0.3535], ["Ge", 0.7517, 0.9973, 0.3568], ["Ge", 0.4986, 0.7482, 0.3575], ["Ge", 0.7548, 0.5019, 0.3548], ["Ge", 0.125, 0.125, 0.3108], ["Ge", 0.375, 0.375, 0.3108], ["Ge", 0.125, 0.625, 0.3108], ["Ge", 0.375, 0.875, 0.3108], ["Ge", 0.625, 0.125, 0.3108], ["Ge", 0.875, 0.375, 0.3108], ["Ge", 0.625, 0.625, 0.3108], ["Ge", 0.875, 0.875, 0.3108], ["Ge", 0.0, 0.0, 0.2664], ["Ge", 0.25, 0.25, 0.2664], ["Ge", 0.0, 0.5, 0.2664], ["Ge", 0.25, 0.75, 0.2664], ["Ge", 0.5, 0.0, 0.2664], ["Ge", 0.75, 0.25, 0.2664], ["Ge", 0.5, 0.5, 0.2664], ["Ge", 0.75, 0.75, 0.2664], ["Ge", 0.125, 0.375, 0.222], ["Ge", 0.375, 0.125, 0.222], ["Ge", 0.125, 0.875, 0.222], ["Ge", 0.375, 0.625, 0.222], ["Ge", 0.625, 0.375, 0.222], ["Ge", 0.875, 0.125, 0.222], ["Ge", 0.625, 0.875, 0.222], ["Ge", 0.875, 0.625, 0.222], ["Ge", 0.0, 0.25, 0.1776], ["Ge", 0.25, 0.0, 0.1776], ["Ge", 0.0, 0.75, 0.1776], ["Ge", 0.25, 0.5, 0.1776], ["Ge", 0.5, 0.25, 0.1776], ["Ge", 0.75, 0.0, 0.1776], ["Ge", 0.5, 0.75, 0.1776], ["Ge", 0.75, 0.5, 0.1776], ["Ge", 0.125, 0.125, 0.1332], ["Ge", 0.375, 0.375, 0.1332], ["Ge", 0.125, 0.625, 0.1332], ["Ge", 0.375, 0.875, 0.1332], ["Ge", 0.625, 0.125, 0.1332], ["Ge", 0.875, 0.375, 0.1332], ["Ge", 0.625, 0.625, 0.1332], ["Ge", 0.875, 0.875, 0.1332], ["Ge", 0.9964, 0.006, 0.0859], ["Ge", 0.2479, 0.2553, 0.0887], ["Ge", 0.9992, 0.5013, 0.0919], ["Ge", 0.2432, 0.7578, 0.0883], ["Ge", 0.5083, 0.9915, 0.0892], ["Ge", 0.7495, 0.2539, 0.0878], ["Ge", 0.5003, 0.5017, 0.0878], ["Ge", 0.7495, 0.7533, 0.0857], ["Ge", 0.1204, 0.3867, 0.0462], ["Ge", 0.3896, 0.1316, 0.0522], ["Ge", 0.1252, 0.8881, 0.0404], ["Ge", 0.3754, 0.6347, 0.0468], ["Ge", 0.6279, 0.3804, 0.043], ["Ge", 0.8779, 0.1395, 0.0407], ["Ge", 0.6226, 0.8715, 0.0369], ["Ge", 0.891, 0.6314, 0.0469], ["Ge", 0.9823, 0.2959, 0.9958], ["Ge", 0.2732, 0.0173, 0.0053], ["Ge", 0.0337, 0.7274, 0.9978], ["Ge", 0.2374, 0.5242, 0.004], ["Ge", 0.5235, 0.2275, 0.0023], ["Ge", 0.736, 0.0266, 0.9986], ["Ge", 0.4501, 0.7775, 0.9944], ["Ge", 0.7716, 0.5011, 0.005], ["O", 0.4372, 0.2663, 0.9595], ["O", 0.1257, 0.6595, 0.6933], ["O", 0.1397, 0.4945, 0.8259], ["O", 0.7565, 0.6932, 0.6014], ["O", 0.4093, 0.1603, 0.6386], ["O", 0.6187, 0.1312, 0.4612], ["Ti", 0.5118, 0.8122, 0.6914], ["Ti", 0.0894, 0.8108, 0.702], ["Ti", 0.6924, 0.5701, 0.9109], ["O", 0.7129, 0.236, 0.8407], ["O", 0.9566, 0.8165, 0.7356], ["O", 0.415, 0.365, 0.7241], ["O", 0.3741, 0.4027, 0.641], ["Ti", 0.0725, 0.514, 0.7119], ["O", 0.266, 0.8602, 0.9065], ["O", 0.8942, 0.3697, 0.88], ["O", 0.7045, 0.508, 0.54], ["Ti", 0.9588, 0.7233, 0.8937], ["O", 0.0623, 0.2814, 0.9474], ["Sc", 0.3563, 0.945, 0.8618], ["O", 0.2598, 0.1198, 0.7042], ["O", 0.0026, 0.7085, 0.825], ["Ti", 0.1526, 0.0603, 0.7423], ["O", 0.5855, 0.9601, 0.6715], ["O", 0.7981, 0.3646, 0.7688], ["Ti", 0.7563, 0.2948, 0.8897], ["O", 0.9413, 0.8768, 0.8872], ["O", 0.4311, 0.1025, 0.8691], ["Ti", 0.9666, 0.0277, 0.6507], ["O", 0.5625, 0.623, 0.885], ["O", 0.1092, 0.4453, 0.6535], ["O", 0.5974, 0.9949, 0.7975], ["O", 0.1366, 0.196, 0.7761], ["O", 0.081, 0.2764, 0.8431], ["O", 0.324, 0.6641, 0.8611], ["O", 0.9458, 0.0174, 0.594], ["Ti", 0.6339, 0.7925, 0.5865], ["O", 0.1663, 0.6504, 0.9787], ["Ti", 0.7203, 0.6171, 0.6575], ["O", 0.3764, 0.9137, 0.9851], ["O", 0.852, 0.3609, 0.6196], ["O", 0.8917, 0.1347, 0.7951], ["Ti", 0.4188, 0.8429, 0.5189], ["O", 0.129, 0.624, 0.4644], ["Ti", 0.4538, 0.2954, 0.6731], ["O", 0.5273, 0.5164, 0.7864], ["Ti", 0.6429, 0.3806, 0.5199], ["O", 0.0591, 0.8908, 0.6551], ["O", 0.5247, 0.7709, 0.6284], ["O", 0.8089, 0.8606, 0.7946], ["Ti", 0.4646, 0.3715, 0.7758], ["O", 0.2535, 0.135, 0.5667], ["O", 0.507, 0.0781, 0.5652], ["O", 0.1376, 0.112, 0.4586], ["O", 0.3309, 0.9556, 0.639], ["O", 0.6514, 0.4965, 0.6289], ["Ti", 0.3693, 0.0555, 0.5916], ["O", 0.2743, 0.2746, 0.8919], ["O", 0.6291, 0.2896, 0.569], ["Ti", 0.5033, 0.0898, 0.7643], ["Ti", 0.935, 0.0804, 0.5421], ["O", 0.2054, 0.8939, 0.7321], ["Ti", 0.1685, 0.3577, 0.7965], ["O", 0.167, 0.4297, 0.7454], ["O", 0.7738, 0.6235, 0.7728], ["O", 0.813, 0.9677, 0.9561], ["Ti", 0.4882, 0.712, 0.8473], ["O", 0.2264, 0.6895, 0.7796], ["O", 0.7276, 0.11, 0.7387], ["Ti", 0.1639, 0.6452, 0.8304], ["Ti", 0.181, 0.2573, 0.5414], ["O", 0.7335, 0.9772, 0.87], ["Ti", 0.8561, 0.0079, 0.9025], ["Ti", 0.8234, 0.4935, 0.7343], ["Ti", 0.9798, 0.3384, 0.6521], ["O", 0.5065, 0.1454, 0.7079], ["O", 0.3689, 0.1125, 0.7874], ["O", 0.2329, 0.1263, 0.9692], ["Sc", 0.8312, 0.6188, 0.5374], ["O", 0.9416, 0.5269, 0.5024], ["O", 0.6082, 0.7344, 0.8086], ["Ti", 0.3216, 0.1835, 0.8453], ["O", 0.5671, 0.2467, 0.7799], ["Ti", 0.6916, 0.3453, 0.6195], ["Ti", 0.6098, 0.6292, 0.7558], ["Ti", 0.6667, 0.8892, 0.8279], ["Ti", 0.2691, 0.7109, 0.915], ["Ti", 0.6649, 0.0957, 0.5753], ["O", 0.5123, 0.4199, 0.4882], ["O", 0.475, 0.7195, 0.7443], ["O", 0.3693, 0.8476, 0.8085], ["O", 0.9707, 0.9815, 0.4978], ["Ti", 0.903, 0.7259, 0.7806], ["O", 0.9709, 0.576, 0.7515], ["O", 0.7525, 0.3225, 0.4834], ["O", 0.4033, 0.6977, 0.9497], ["O", 0.2732, 0.6207, 0.6068], ["O", 0.8412, 0.1829, 0.9186], ["O", 0.3136, 0.7558, 0.4902], ["O", 0.0577, 0.9853, 0.7876], ["O", 0.8269, 0.0016, 0.679], ["O", 0.4368, 0.9409, 0.729], ["Sc", 0.3439, 0.7753, 0.6208], ["O", 0.6143, 0.6223, 0.4569], ["O", 0.2564, 0.2914, 0.4922], ["O", 0.9567, 0.7321, 0.9513], ["O", 0.2651, 0.4323, 0.9617], ["O", 0.9462, 0.389, 0.7053], ["O", 0.5468, 0.7645, 0.5395], ["O", 0.0212, 0.0538, 0.713], ["O", 0.2144, 0.0641, 0.8465], ["O", 0.0136, 0.187, 0.6482], ["O", 0.8561, 0.5796, 0.6783], ["O", 0.4561, 0.9636, 0.4852], ["O", 0.7083, 0.1508, 0.6281], ["Ti", 0.0541, 0.1099, 0.8225], ["O", 0.6901, 0.9382, 0.584], ["O", 0.7013, 0.5925, 0.9678], ["Ti", 0.9974, 0.2572, 0.8944], ["O", 0.8725, 0.4006, 0.98], ["O", 0.9911, 0.0961, 0.8766], ["Ti", 0.7531, 0.2224, 0.7854], ["O", 0.0281, 0.2107, 0.538], ["O", 0.8214, 0.638, 0.8868], ["O", 0.1972, 0.3864, 0.5738], ["O", 0.6503, 0.7234, 0.6981], ["O", 0.3611, 0.7632, 0.6823], ["O", 0.782, 0.1197, 0.5373], ["Ti", 0.245, 0.4721, 0.6187], ["Sc", 0.8848, 0.9969, 0.752], ["O", 0.6673, 0.4136, 0.9099], ["O", 0.3277, 0.3372, 0.8092], ["O", 0.6302, 0.131, 0.9798], ["O", 0.3478, 0.8917, 0.5666], ["Ti", 0.6789, 0.0816, 0.6811], ["O", 0.609, 0.3076, 0.668], ["O", 0.6689, 0.5131, 0.7171], ["Ti", 0.3316, 0.7993, 0.758], ["Ti", 0.3828, 0.045, 0.6833], ["Ti", 0.2805, 0.2737, 0.9464], ["O", 0.7898, 0.7422, 0.4978], ["O", 0.5226, 0.8537, 0.8681], ["O", 0.1182, 0.6678, 0.8912]]}, "structure_after_r2scan": {"lattice_angstrom": [[11.361, 0.0, 0.0], [0.0, 11.361, 0.0], [0.0, 0.0, 31.989]], "sites_fractional": [["Ge", 0.0187, 0.0154, 0.4442], ["Ge", 0.2242, 0.232, 0.4415], ["Ge", 0.0084, 0.531, 0.4495], ["Ge", 0.2352, 0.7207, 0.441], ["Ge", 0.5182, 0.0268, 0.4386], ["Ge", 0.7235, 0.2318, 0.4382], ["Ge", 0.5239, 0.5041, 0.4399], ["Ge", 0.7294, 0.7252, 0.4466], ["Ge", 0.1111, 0.3791, 0.4037], ["Ge", 0.3725, 0.1319, 0.3983], ["Ge", 0.1257, 0.8709, 0.4014], ["Ge", 0.3741, 0.6122, 0.3992], ["Ge", 0.6274, 0.3727, 0.3932], ["Ge", 0.8763, 0.1226, 0.4008], ["Ge", 0.6278, 0.874, 0.4021], ["Ge", 0.8732, 0.6276, 0.4007], ["Ge", 0.9971, 0.2514, 0.356], ["Ge", 0.2491, 0.9988, 0.3559], ["Ge", 0.9987, 0.7507, 0.3556], ["Ge", 0.244, 0.493, 0.3558], ["Ge", 0.4968, 0.2503, 0.3527], ["Ge", 0.7509, 0.9974, 0.3559], ["Ge", 0.4993, 0.748, 0.3568], ["Ge", 0.7551, 0.5024, 0.3539], ["Ge", 0.125, 0.125, 0.3108], ["Ge", 0.375, 0.375, 0.3108], ["Ge", 0.125, 0.625, 0.3108], ["Ge", 0.375, 0.875, 0.3108], ["Ge", 0.625, 0.125, 0.3108], ["Ge", 0.875, 0.375, 0.3108], ["Ge", 0.625, 0.625, 0.3108], ["Ge", 0.875, 0.875, 0.3108], ["Ge", 0.0, 0.0, 0.2664], ["Ge", 0.25, 0.25, 0.2664], ["Ge", 0.0, 0.5, 0.2664], ["Ge", 0.25, 0.75, 0.2664], ["Ge", 0.5, 0.0, 0.2664], ["Ge", 0.75, 0.25, 0.2664], ["Ge", 0.5, 0.5, 0.2664], ["Ge", 0.75, 0.75, 0.2664], ["Ge", 0.125, 0.375, 0.222], ["Ge", 0.375, 0.125, 0.222], ["Ge", 0.125, 0.875, 0.222], ["Ge", 0.375, 0.625, 0.222], ["Ge", 0.625, 0.375, 0.222], ["Ge", 0.875, 0.125, 0.222], ["Ge", 0.625, 0.875, 0.222], ["Ge", 0.875, 0.625, 0.222], ["Ge", 0.0, 0.25, 0.1776], ["Ge", 0.25, 0.0, 0.1776], ["Ge", 0.0, 0.75, 0.1776], ["Ge", 0.25, 0.5, 0.1776], ["Ge", 0.5, 0.25, 0.1776], ["Ge", 0.75, 0.0, 0.1776], ["Ge", 0.5, 0.75, 0.1776], ["Ge", 0.75, 0.5, 0.1776], ["Ge", 0.125, 0.125, 0.1332], ["Ge", 0.375, 0.375, 0.1332], ["Ge", 0.125, 0.625, 0.1332], ["Ge", 0.375, 0.875, 0.1332], ["Ge", 0.625, 0.125, 0.1332], ["Ge", 0.875, 0.375, 0.1332], ["Ge", 0.625, 0.625, 0.1332], ["Ge", 0.875, 0.875, 0.1332], ["Ge", 1.0, 0.002, 0.0857], ["Ge", 0.25, 0.2525, 0.089], ["Ge", 0.0012, 0.4986, 0.092], ["Ge", 0.2448, 0.7547, 0.0879], ["Ge", 0.5089, 0.9894, 0.0892], ["Ge", 0.752, 0.2496, 0.0884], ["Ge", 0.5013, 0.4994, 0.0885], ["Ge", 0.7507, 0.7514, 0.0864], ["Ge", 0.1193, 0.3794, 0.0457], ["Ge", 0.3879, 0.1267, 0.0512], ["Ge", 0.1276, 0.8832, 0.0383], ["Ge", 0.3731, 0.6263, 0.0462], ["Ge", 0.6265, 0.3735, 0.0441], ["Ge", 0.8778, 0.132, 0.0404], ["Ge", 0.6221, 0.8652, 0.0368], ["Ge", 0.8898, 0.6266, 0.0472], ["Ge", 0.9778, 0.2897, 0.9967], ["Ge", 0.2776, 0.011, 0.003], ["Ge", 0.0312, 0.7203, 0.9978], ["Ge", 0.2355, 0.5141, 0.0035], ["Ge", 0.5268, 0.2201, 0.0028], ["Ge", 0.7356, 0.0184, 0.9993], ["Ge", 0.4471, 0.7698, 0.9949], ["Ge", 0.7711, 0.4925, 0.0075], ["O", 0.4495, 0.2639, 0.9582], ["O", 0.1115, 0.6444, 0.6944], ["O", 0.1411, 0.4805, 0.8272], ["O", 0.7558, 0.6847, 0.5972], ["O", 0.393, 0.1553, 0.6377], ["O", 0.6181, 0.1316, 0.4594], ["Ti", 0.4975, 0.7957, 0.6983], ["Ti", 0.0742, 0.7962, 0.7015], ["Ti", 0.6866, 0.5545, 0.9153], ["O", 0.6976, 0.2331, 0.8394], ["O", 0.9434, 0.8019, 0.7365], ["O", 0.401, 0.3507, 0.7259], ["O", 0.3569, 0.3967, 0.6423], ["Ti", 0.065, 0.495, 0.7126], ["O", 0.2475, 0.849, 0.9125], ["O", 0.8883, 0.3551, 0.8782], ["O", 0.708, 0.5044, 0.5368], ["Ti", 0.9483, 0.7091, 0.8944], ["O", 0.0511, 0.2662, 0.9476], ["Sc", 0.3485, 0.9247, 0.8673], ["O", 0.2405, 0.1074, 0.7022], ["O", 0.9872, 0.6853, 0.8248], ["Ti", 0.1329, 0.051, 0.7409], ["O", 0.5918, 0.9258, 0.6778], ["O", 0.7978, 0.3409, 0.7654], ["Ti", 0.7498, 0.2834, 0.8885], ["O", 0.9273, 0.8613, 0.8848], ["O", 0.4347, 0.0788, 0.869], ["Ti", 0.9652, 0.0165, 0.6472], ["O", 0.5489, 0.5969, 0.8899], ["O", 0.0978, 0.4385, 0.6521], ["O", 0.5861, 0.9754, 0.7952], ["O", 0.1297, 0.1824, 0.7766], ["O", 0.0822, 0.2604, 0.8454], ["O", 0.3131, 0.6602, 0.8629], ["O", 0.954, 0.0081, 0.59], ["Ti", 0.6361, 0.7874, 0.5799], ["O", 0.1622, 0.6401, 0.9775], ["Ti", 0.6756, 0.6154, 0.6465], ["O", 0.3874, 0.9116, 0.9841], ["O", 0.8358, 0.3545, 0.6196], ["O", 0.8786, 0.1177, 0.7988], ["Ti", 0.4138, 0.8466, 0.5157], ["O", 0.1266, 0.6272, 0.4615], ["Ti", 0.439, 0.2887, 0.6738], ["O", 0.4761, 0.5366, 0.8018], ["Ti", 0.6432, 0.3767, 0.5184], ["O", 0.0492, 0.8758, 0.6541], ["O", 0.5408, 0.7416, 0.6236], ["O", 0.7985, 0.8421, 0.7965], ["Ti", 0.4817, 0.3762, 0.7718], ["O", 0.2432, 0.1258, 0.5658], ["O", 0.4973, 0.0797, 0.5637], ["O", 0.138, 0.109, 0.4569], ["O", 0.3384, 0.9424, 0.6379], ["O", 0.6179, 0.4949, 0.6193], ["Ti", 0.3624, 0.0502, 0.5908], ["O", 0.2899, 0.2668, 0.8901], ["O", 0.6243, 0.2856, 0.5683], ["Ti", 0.497, 0.0778, 0.7622], ["Ti", 0.9306, 0.0777, 0.5399], ["O", 0.1879, 0.8829, 0.7294], ["Ti", 0.1741, 0.3424, 0.7983], ["O", 0.1583, 0.4146, 0.7464], ["O", 0.7565, 0.6136, 0.7665], ["O", 0.8075, 0.9583, 0.9551], ["Ti", 0.4792, 0.6598, 0.8469], ["O", 0.2116, 0.6814, 0.781], ["O", 0.7269, 0.0867, 0.7371], ["Ti", 0.1516, 0.632, 0.8318], ["Ti", 0.1753, 0.2518, 0.5404], ["O", 0.7164, 0.9603, 0.8704], ["Ti", 0.8446, 0.9932, 0.9011], ["Ti", 0.8054, 0.4783, 0.7339], ["Ti", 0.9699, 0.33, 0.6496], ["O", 0.5012, 0.1308, 0.7041], ["O", 0.3677, 0.1087, 0.7868], ["O", 0.2436, 0.1205, 0.9656], ["Sc", 0.8371, 0.6131, 0.5343], ["O", 0.9443, 0.522, 0.499], ["O", 0.613, 0.7075, 0.8136], ["Ti", 0.3323, 0.1687, 0.8449], ["O", 0.5647, 0.2351, 0.7759], ["Ti", 0.6756, 0.3403, 0.6196], ["Ti", 0.5845, 0.6178, 0.763], ["Ti", 0.6417, 0.8709, 0.8305], ["Ti", 0.2573, 0.6996, 0.9185], ["Ti", 0.6543, 0.0959, 0.5762], ["O", 0.5153, 0.4198, 0.4867], ["O", 0.4578, 0.7292, 0.7533], ["O", 0.3185, 0.8711, 0.8091], ["O", 0.9622, 0.9838, 0.4944], ["Ti", 0.8862, 0.7113, 0.7809], ["O", 0.9497, 0.5563, 0.7485], ["O", 0.7538, 0.3173, 0.4831], ["O", 0.396, 0.6906, 0.9504], ["O", 0.2681, 0.6166, 0.6054], ["O", 0.8313, 0.1685, 0.9161], ["O", 0.3107, 0.7588, 0.4872], ["O", 0.052, 0.9736, 0.7885], ["O", 0.8197, 0.9888, 0.6667], ["O", 0.4169, 0.9358, 0.7285], ["Sc", 0.3559, 0.7638, 0.6168], ["O", 0.6102, 0.6269, 0.4542], ["O", 0.253, 0.2867, 0.4922], ["O", 0.9508, 0.7246, 0.9517], ["O", 0.2657, 0.4232, 0.9608], ["O", 0.9359, 0.3809, 0.7021], ["O", 0.5436, 0.7671, 0.5341], ["O", 0.9985, 0.041, 0.7135], ["O", 0.2145, 0.0568, 0.8489], ["O", 0.0064, 0.1795, 0.6469], ["O", 0.7783, 0.5383, 0.6803], ["O", 0.45, 0.9705, 0.4837], ["O", 0.6792, 0.1503, 0.6306], ["Ti", 0.0642, 0.095, 0.8261], ["O", 0.6768, 0.9372, 0.5859], ["O", 0.697, 0.5847, 0.9708], ["Ti", 0.9895, 0.2414, 0.895], ["O", 0.8696, 0.3948, 0.9804], ["O", 0.9876, 0.0791, 0.8777], ["Ti", 0.7458, 0.2048, 0.785], ["O", 0.0215, 0.2099, 0.536], ["O", 0.8118, 0.6205, 0.8889], ["O", 0.1889, 0.3815, 0.573], ["O", 0.6066, 0.6722, 0.701], ["O", 0.3625, 0.7458, 0.6785], ["O", 0.7761, 0.1151, 0.5397], ["Ti", 0.2343, 0.4682, 0.6177], ["Sc", 0.8788, 0.9793, 0.7595], ["O", 0.6675, 0.3985, 0.9147], ["O", 0.33, 0.3242, 0.8079], ["O", 0.6318, 0.1233, 0.9802], ["O", 0.3464, 0.8866, 0.5653], ["Ti", 0.6776, 0.0551, 0.681], ["O", 0.5889, 0.3243, 0.6682], ["O", 0.6082, 0.4626, 0.7457], ["Ti", 0.3066, 0.8014, 0.7624], ["Ti", 0.3689, 0.0383, 0.6828], ["Ti", 0.2946, 0.2671, 0.9447], ["O", 0.7862, 0.7391, 0.4977], ["O", 0.5016, 0.8255, 0.8621], ["O", 0.1069, 0.6565, 0.8913]]}, "definitions": "The barrier for holes is the channel's valence edge less the insulator's, and that for electrons is the insulator's conduction edge less the channel's. By our own rule, the glass's valence edge passes over one filled level for every 20 anions, which in oxides usually puts it 0.2 to 0.7 eV under the highest, and with nitrogen can put it further. Its conduction edge passes over up to as many empty levels that are spread over fewer than ten atoms.", "run_times": ["r²SCAN and HSE06 on the channel's crystal in our DFT code (8 atoms): 44 s on 16 vCPUs (Intel Xeon).", "melt, quench and vibrations of the glass with PET-MAD, 6 runs (106 atoms): 1,578 to 1,669 s each on 4 vCPUs (AMD EPYC).", "r²SCAN relaxation of the glass in our DFT code, 6 runs (106 atoms): 140 to 824 s each on 16 vCPUs (AMD EPYC, Intel Xeon).", "levels of the glass in our DFT code, once with HSE06 and twice with dielectric-dependent PBE0, 6 runs (106 atoms): 296 to 1,146 s each on 16 vCPUs (AMD EPYC, Intel Xeon).", "melt and quench of the insulator on the channel with PET-MAD, 10 runs (231 atoms): 574 to 2,072 s each on 16 vCPUs (AMD EPYC, Intel Xeon).", "r²SCAN relaxation of the stack in our DFT code, 10 runs (231 atoms): 263 to 1,031 s each on 16 vCPUs (AMD EPYC, Intel Xeon)."]}